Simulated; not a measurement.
{"formula": "Ti2VSe4", "space_group": "C2/m", "property": "electric field gradients and quadrupole couplings", "method": {"name": "r²SCAN", "program": "dft", "known_error": "In our tests on 74 crystals, none a known magnet or with a U, 83 quadrupole couplings lay typically 10% from the measured ones, but small ones can be far off, and in four salts with nearly degenerate d orbitals Fe's Mössbauer splittings were mostly 1.6 to 3 times too large."}, "notes": ["The gradients are for atoms at rest. Vzz is the tensor's principal value of largest size. A coupling is the size of eQVzz/h, for the isotope's tabulated quadrupole moment Q (Stone, IAEA, INDC(NDS)-0833, 2021). A site's number counts its element's sites in the structure's order.", "The remaining notes are on the crystal's structure and ground state.", "r²SCAN can choose the wrong magnetic order, or give one to a crystal that really has none."], "caution": "Some of these results are doubtful; see the notes after them.", "structure": {"cell": {"a": 13.615, "b": 3.606, "c": 6.385, "beta": 116.82}, "sites": [["Ti", "4i", 0.2539, 0, 0.2896], ["V", "2a", 0, 0, 0], ["Se", "4i", 0.115, 0, 0.4508], ["Se", "4i", 0.3665, 0, 0.028]], "relaxed_in": "r²SCAN", "starting_structure": "a calculated one from the Materials Project"}, "values": {"sites": {"Ti": {"Vzz_1e21_V_per_m2": 3.32, "asymmetry": 0.98, "isotope": "49Ti", "quadrupole_coupling_size_MHz": 19.8, "highest_NQR_line_MHz": 3.81}, "V": {"Vzz_1e21_V_per_m2": -0.56, "asymmetry": 0.21, "Vzz_axis": "at 40° to its shortest bond (to Se)", "isotope": "51V", "quadrupole_coupling_size_MHz": 0.706, "highest_NQR_line_MHz": 0.151}, "Se1": {"Vzz_1e21_V_per_m2": 2.85, "asymmetry": 0.32}, "Se2": {"Vzz_1e21_V_per_m2": -3.18, "asymmetry": 0.47}}}, "ground_state": {"method": "r²SCAN", "program": "dft", "energy_above_hull_meV_per_atom": 0, "magnetic_order": "antiferromagnetic"}, "notes_on_the_results": {"notes": ["By Löwdin's projections, V's d orbitals hold 3.81 electrons, and dxy + dx²−y² − (dxz + dyz)/2 − dz² is +0.02, with z along the axis of Vzz. These counts move charge from anions to cations, so they compare only between sites with like neighbours, and to about 0.03 electron. A positive imbalance makes Vzz more positive, but uneven p orbitals, which aren't counted, often outweigh it.", "The gradients are those of the magnetic state, whose order, uneven filling of the orbitals or slight distortion can give a site a gradient or an asymmetry that the structure's symmetry forbids. Where it makes a site's atoms differ, the largest is given. Vzz runs from −2.91 to +3.32 at Ti, from −2.64 to +2.85 at Se1 and from −3.18 to −2.85 at Se2. An NQR line leaves out the hyperfine field of that order, which would split it.", "Where the asymmetry is near 1, Vzz's sign and axis say little.", "The remaining notes are on the crystal's structure and ground state.", "Learned potentials relaxed some other structures of this formula and put them higher, and DFT didn't calculate them, so one may still be lower.", "In its magnetic order, a distortion shifts atoms by up to 0.10 Å, which is averaged out in the structure that is given.", "Calculated moments can open a gap as narrow as this crystal's in one that is really a metal, as r²SCAN's do in TaSe₂, though a real gap may also be wider."]}, "run_times": {"this_property": ["r²SCAN single point with electric field gradients (28 atoms, 192 k-points, spin-polarised): 3.8 min on 16 vCPUs (AMD EPYC).", "r²SCAN single point (28 atoms, 192 k-points, spin-polarised): 6.0 min on 16 vCPUs (AMD EPYC).", "Together these used 2.6 vCPU-hours."]}}